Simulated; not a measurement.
{"formula": "Cu2CoTi3(PO4)6", "space_group": "P1", "property": "altermagnetism and spin splitting", "method": {"name": "r²SCAN+U (U = 3 eV on Cu, 2.3 eV on Co and 1.4 eV on Ti)", "program": "dft", "known_error": "Its classing of a given order agreed with a second analysis for all 137 antiferromagnets in our tests, so it is as sure as the calculated order and structure."}, "notes": ["These values belong to the calculated collinear order, which may well not be the real one, and another order would have others.", "The remaining notes are on the crystal's structure and ground state.", "In our tests on ten oxides and oxychlorides of divalent Cu, the gap in r²SCAN with a U missed measured ones by 0.4 eV on average, and was from 1.0 too narrow to 0.4 too wide.", "r²SCAN+U can choose the wrong magnetic order, or give one to a crystal that really has none.", "Where Cu is beyond divalent, the gap and the moments can be false: r²SCAN with a U gave both to LaCuO₃, whose films are paramagnetic metals (Wang et al., arXiv:2504.07369, 2025).", "With a U, an order of the d orbitals can distort a crystal far more than it really does."], "caution": "The crystal's structure or ground state is in some doubt; see the notes after the results.", "values": {"is_altermagnet": false, "largest_spin_moment_within_a_sphere_μB": 2.61}, "structure": {"cell": {"a": 8.322, "b": 8.338, "c": 8.569, "alpha": 92.03, "beta": 118.25, "gamma": 118.39}, "sites": [["Cu", "1a", 0, 0, 0], ["Cu", "1a", 0.0038, 0.501, 0.5068], ["Co", "1a", 0.7205, 0.1365, 0.8631], ["Ti", "1a", 0.2967, 0.8625, 0.1539], ["Ti", "1a", 0.3008, 0.3587, 0.656], ["Ti", "1a", 0.715, 0.6431, 0.3573], ["P", "1a", 0.2148, 0.9525, 0.7581], ["P", "1a", 0.2191, 0.4469, 0.9717], ["P", "1a", 0.4853, 0.7443, 0.5394], ["P", "1a", 0.5316, 0.2528, 0.4735], ["P", "1a", 0.8008, 0.5556, 0.0401], ["P", "1a", 0.8042, 0.0473, 0.2604], ["O", "1a", 0.0229, 0.7553, 0.5947], ["O", "1a", 0.0552, 0.2541, 0.9683], ["O", "1a", 0.1803, 0.9521, 0.9218], ["O", "1a", 0.1819, 0.432, 0.7767], ["O", "1a", 0.2029, 0.1199, 0.693], ["O", "1a", 0.2069, 0.6178, 0.0236], ["O", "1a", 0.3025, 0.5849, 0.5594], ["O", "1a", 0.343, 0.0946, 0.2786], ["O", "1a", 0.3687, 0.8109, 0.3836], ["O", "1a", 0.416, 0.3235, 0.5257], ["O", "1a", 0.425, 0.9746, 0.817], ["O", "1a", 0.4497, 0.4989, 0.1193], ["O", "1a", 0.5719, 0.654, 0.4679], ["O", "1a", 0.5766, 0.0055, 0.1934], ["O", "1a", 0.5769, 0.5154, 0.883], ["O", "1a", 0.6559, 0.1946, 0.621], ["O", "1a", 0.6777, 0.897, 0.7277], ["O", "1a", 0.6992, 0.4139, 0.4385], ["O", "1a", 0.82, 0.8916, 0.3437], ["O", "1a", 0.8281, 0.3987, 0.0022], ["O", "1a", 0.837, 0.5868, 0.2354], ["O", "1a", 0.839, 0.0415, 0.1024], ["O", "1a", 0.976, 0.757, 0.0531], ["O", "1a", 0.9773, 0.246, 0.421]], "relaxed_in": "r²SCAN+U (U = 3 eV on Cu, 2.3 eV on Co and 1.4 eV on Ti)", "starting_structure": "a calculated one from the Materials Project"}, "ground_state": {"method": "r²SCAN+U", "program": "dft", "energy_above_hull_meV_per_atom": 45, "magnetic_order": "antiferromagnetic", "kind_of_order_is_decided_in_this_method": false}, "notes_on_the_results": {"notes": ["In the calculated order, spins are parallel out to 4.98 Å, and opposed in all of the Cu1–Cu2 pairs at 5.85 Å and in none at 5.90 Å. An element's sites are numbered as they come in the structure. The real crystal's pattern can be another.", "It isn't an altermagnet, since a translation takes one spin's atoms to the other's, which makes the two spins' bands the same at every k-point. None of the orders that were searched is one.", "The remaining notes are on the crystal's structure and ground state.", "The crystal's relaxation began in space group R3 with 36 atoms in the primitive cell, and didn't keep that symmetry.", "The magnetic order is undecided, since the lowest states are too close to rank with confidence.", "The electrons with a U may settle in several states, and the search for others didn't end, so a lower one may have been missed."]}}